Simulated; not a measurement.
{"formula": "AgMgCrCl6", "space_group": "P-31c", "property": "refractive index and optical absorption", "method": {"name": "r²SCAN+U by independent particles, moved to HSE06's gap, without excitons, local fields, phonons or spin–orbit coupling", "program": "dft", "known_error": "We have no test on magnets, and in our tests on 54 other crystals with direct gaps over 1.2 eV, it missed the refractive index measured below the gap by 3% on average."}, "notes": ["In a magnet one shift for all transitions is crude, and those within an ion's own shell, which colour many such crystals, are missing.", "The onsets share the error of HSE06's gap. In our tests on 44 magnetic insulators of 3d metals, HSE06 missed the measured gap, mostly an edge of absorption, by 0.7 eV on average, and was usually too wide.", "Coordinates of k are in the reciprocal axes of the conventional cell.", "The remaining notes are on the crystal's structure and ground state.", "In our tests on five chlorides and bromides, the gap in r²SCAN with a U was up to 1.5 eV too narrow.", "r²SCAN+U can choose the wrong magnetic order, or give one to a crystal that really has none."], "caution": "The crystal's structure or ground state is in some doubt; see the notes after the results.", "values": {"refractive_index_at_long_wavelengths": 1.92, "electronic_permittivity": 3.68, "refractive_index_at_589_nm": 1.99, "refractive_index_at_589_nm_by_polarisation": {"across c": 1.99, "along c": 1.98}, "birefringence_at_long_wavelengths": 0.005, "birefringence_at_589_nm": 0.002, "abbe_number": 16, "onset_of_direct_absorption_at_1_per_μm_eV": 3.36, "onset_above_band_gap_eV": 0.1, "onset_of_direct_absorption_at_10_per_μm_eV": 3.45, "direct_absorption_at_589_nm_per_μm": 0, "efficiency_of_an_ideal_solar_cell_0.5_μm_thick_by_direct_absorption_percent": 1.9}, "structure": {"cell": {"a": 6.25, "c": 11.877}, "sites": [["Ag", "2b", 0, 0, 0], ["Mg", "2c", "1/3", "2/3", 0.25], ["Cr", "2d", "2/3", "1/3", 0.25], ["Cl", "12i", 0.0155, 0.3657, 0.6353]], "relaxed_in": "r²SCAN+U (U = 1 eV on Cr)", "starting_structure": "a calculated one from the Alexandria database"}, "ground_state": {"method": "r²SCAN+U", "program": "dft", "energy_above_hull_meV_per_atom": 9, "magnetic_order": "ferromagnetic", "kind_of_order_is_decided_in_this_method": false}, "notes_on_the_results": {"notes": ["Every transition is moved up by 1.19 eV, which makes the least direct gap 3.32 eV, as in HSE06. The band gap in HSE06 is 3.26 eV, and without phonons nothing is absorbed between the two.", "The transition across r²SCAN+U's least direct gap, at a point near k = (0.54, −0.26, 0.36), is weak: its Kane energy 2|p|²/m is 0.02 eV, as a mean over polarisations (0.03 across c and 0.00 along c). No transition at that point up to 3.0 eV higher has a mean Kane energy of 1 eV.", "The polarisations' onsets lie close together: their spread, from where one reaches 1 per μm to where all do, is 0.02 eV.", "Up to 10 eV, the mean ε₂, smoothed by 0.1 eV, has peaks of 2.4 at 3.6 eV, 2.4 at 5.0 eV, 3.2 at 6.7 eV and 2.1 at 8.5 eV.", "The remaining notes are on the crystal's structure and ground state.", "The magnetic order is undecided, since the lowest states are too close to rank with confidence.", "The gap depends on the order: in r²SCAN+U and on the same k-points, another state, with opposed spins and no net moment, has a gap that is 0.09 eV wider."]}, "run_times": {"this_property": ["HSE06 single point with band energies (18 atoms, 32 k-points, bands at 3 k-points, spin-polarised): 1.7 min on 16 vCPUs (Intel Xeon).", "r²SCAN+U single point with independent-particle optics (18 atoms, 144 k-points, 174 bands, k·p interpolation between the k-points, spin-polarised): 80 s on 16 vCPUs (Intel Xeon).", "r²SCAN+U single point with independent-particle optics (18 atoms, 144 k-points, 1 k-point for the optics, 41 empty bands, spin-polarised): 46 s on 16 vCPUs (Intel Xeon).", "Together these used 61 vCPU-minutes."]}}